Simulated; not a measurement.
{"formula": "LuMoO4", "space_group": "C2/c", "property": "lattice thermal conductivity", "of": {"temperature_K": 600}, "method": {"name": "the phonons' Boltzmann equation with three-phonon, four-phonon and isotope scattering but none by spins, and wave-like tunnelling between branches, on forces from r²SCAN+U", "program": "The DFT code, phono3py 4.13 and FourPhonon 1.3, with our own scripts for the force constants", "known_error": "In our test of r²SCAN near 300 K on 7 crystals with such strongly damped phonons, it was typically a factor of 1.4 from the measured value, and mostly too low. None of those was a metal or a magnet, or held hydrogen."}, "notes": ["The crystal is taken as perfectly ordered, and any mixing of its elements on one kind of site, as in a solid solution, would usually lower the conductivity, and greatly if their masses differ widely.", "The conductivity is a mean over directions, for the perfect lattice as it is at 0 K, whether or not that survives to this temperature.", "The force constants were fitted to the forces in 58 randomly displaced supercells, with Born charges found by perturbation theory with PBEsol+U, on the crystal as relaxed in that, with a U of 4.38 eV on Mo.", "The strongest bonds set the cubic forces' share, which says little of a loosely held atom.", "The carriers' medians are weighted by the heat that each mode carries, and that of the free path needn't be the product of the other two. These medians follow whichever modes still carry the heat, so more scattering can raise them.", "Branches are counted from the lowest at each wavevector.", "The phonons' mesh has 770 wavevectors, and a listed mode's share of the heat is that of all its equivalent wavevectors together. The modes nearest Γ also stand for the longer waves that the mesh misses, so their shares, and those of the lowest frequencies, depend on the mesh.", "Tunnelling between branches is in the conductivity, and is left out of the shares of the heat and of the medians.", "The grains' walls are taken to scatter every phonon. The values by axis within one grain have the bulk crystal's tunnelling.", "The heat capacity and the diffusivity too are the vibrations' alone.", "Wavevectors q are in the reciprocal axes of the conventional cell. After ≡ comes the shortest equivalent one.", "The remaining notes are on the crystal's structure and ground state.", "The gap in r²SCAN+U may be too narrow, but a U on Mo or W can also open a gap in a crystal that is really a metal.", "r²SCAN+U can choose the wrong magnetic order, or give one to a crystal that really has none.", "A U can give moments to a compound with one d electron that really has none, as it does the metal SrVO₃, and VO₂, whose ions really pair."], "caution": "Some of these results are doubtful; see the notes after them.", "structure": {"cell": {"a": 6.89, "b": 10.843, "c": 5.028, "beta": 131.41}, "sites": [["Lu", "4e", 0, 0.1317, 0.25], ["Mo", "4e", 0, 0.6018, 0.25], ["O", "8f", 0.1508, 0.2924, 0.6428], ["O", "8f", 0.2458, 0.4664, 0.2129]], "relaxed_in": "r²SCAN+U (U = 2.7 eV on Mo)", "starting_structure": "a calculated one from the Alexandria database"}, "values": {"conductivity_W_per_m_K": 3.2, "conductivity_by_axis_W_per_m_K": {"a": 3.5, "b": 2.7, "c": 3.4}, "isotopically_pure_conductivity_W_per_m_K": 3.2, "conductivity_in_100_nm_grains_W_per_m_K": 2.6, "conductivity_by_axis_within_one_100_nm_grain_W_per_m_K": {"a": 2.9, "b": 2.2, "c": 2.8}, "frequency_below_which_heat_is_carried_in_100_nm_grains_cm-1": {"50%": 79, "90%": 441}, "percent_of_heat_by_the_lowest_three_branches_in_100_nm_grains": 64, "lattice_thermal_diffusivity_mm2_per_s": 0.98, "isochoric_heat_capacity_MJ_per_m3_K": 3.26, "heat_carriers": {"median_free_path_nm": 14, "median_speed_km_per_s": 2.9, "median_lifetime_ps": 4.3, "percent_of_heat_capacity_that_carries_half_the_heat": 0.73}, "frequency_below_which_heat_is_carried_cm-1": {"50%": 64, "90%": 376}, "percent_of_heat_by_frequency_cm-1": {"0 to 100": 71, "100 to 200": 11, "200 to 300": 5, "300 to 400": 4, "400 to 500": 2, "500 to 600": 1, "600 to 700": 3, "over 700": 3}, "percent_of_heat_by_branch": {"1": 19, "2": 28, "3": 25, "4": 2, "5": 1, "6": 4, "7 to 36": 22}, "modes_that_carry_the_most_heat": [{"branch": 3, "at": "q = (0, 0, 1/11)", "equivalent_wavevectors": 2, "frequency_cm-1": 50, "speed_km_per_s": 6.0, "lifetime_ps": 18, "percent_of_heat": 3.7}, {"branch": 3, "at": "q = (1/7, 0, 0)", "equivalent_wavevectors": 2, "frequency_cm-1": 57, "speed_km_per_s": 5.9, "lifetime_ps": 15, "percent_of_heat": 2.9}, {"branch": 3, "at": "q = (0, 1/5, 0)", "equivalent_wavevectors": 2, "frequency_cm-1": 35, "speed_km_per_s": 5.5, "lifetime_ps": 21, "percent_of_heat": 2.8}, {"branch": 2, "at": "q = (1/7, 0, −1/11)", "equivalent_wavevectors": 2, "frequency_cm-1": 25, "speed_km_per_s": 3.4, "lifetime_ps": 43, "percent_of_heat": 2.6}, {"branch": 2, "at": "q = (0, 0, 1/11)", "equivalent_wavevectors": 2, "frequency_cm-1": 27, "speed_km_per_s": 3.2, "lifetime_ps": 40, "percent_of_heat": 2.5}, {"branch": 3, "at": "q = (0, 1/5, 1/11)", "equivalent_wavevectors": 4, "frequency_cm-1": 58, "speed_km_per_s": 5.4, "lifetime_ps": 7.4, "percent_of_heat": 2.0}, {"branch": 1, "at": "q = (1/7, 1/5, −1/11)", "equivalent_wavevectors": 4, "frequency_cm-1": 30, "speed_km_per_s": 3.1, "lifetime_ps": 23, "percent_of_heat": 1.9}, {"branch": 2, "at": "q = (1/7, 1/5, −1/11)", "equivalent_wavevectors": 4, "frequency_cm-1": 31, "speed_km_per_s": 3.2, "lifetime_ps": 20, "percent_of_heat": 1.9}], "heat_capacity_weighted_anharmonic_linewidth_percent_of_frequency": 4.3, "cubic_forces_at_classical_thermal_displacements_percent_of_harmonic": 21, "four_phonon_percent_of_heat_carrying_phonons_scattering": 9, "tunnelling_percent_of_conductivity": 16}, "ground_state": {"method": "r²SCAN+U", "program": "dft", "energy_above_hull_meV_per_atom": 0, "magnetic_order": "antiferromagnetic"}, "notes_on_the_results": {"notes": ["The forces are those of the antiferromagnetic state that was calculated, at 0 K. Its spins or orbitals then have less symmetry than the crystal, so the fit averages the force constants over their domains, and misses the harmonic forces by 0.8%. Heat that the spins carry is left out, and so is their scattering of phonons. That scattering would lower the lattice's part, above all where the spins are disordered. In our test at 300 K, MnF₂, MnO and MnTe, and NiO and Fe₂O₃ with a U, came out at 0.7 to 1.4 times their measured conductivities, but Cr₂O₃ at 3.4 times.", "The conductivity would be 8% higher without four-phonon scattering, and unchanged in the relaxation-time approximation.", "Our own correction for the longest sound waves, which phono3py's mesh samples poorly, gives 12% of the conductivity.", "Tunnelling isn't calculated again for the mean values without four-phonon scattering, with one isotope of each element and in grains, but is held at 0.52 W/(m K).", "By the fitted force constants, the lowest optical mode at Γ is 111 cm⁻¹, moving the atoms mostly along a, with 91% of its kinetic energy on Lu; and the lowest mode of the waves that double the cell, at the zone-boundary point q = (1, 0, 0) ≡ (0, 1, 0), is 68 cm⁻¹, moving the atoms mostly along a, with 67% of its kinetic energy on Lu and 23% on Mo.", "At 600 K its phonons are strongly damped. Heat then also shifts their frequencies, which is left out, and can change the value by a third or more.", "A separate calculation of its harmonic spectrum, by frozen waves, found no imaginary mode at its own wavevectors.", "The remaining notes are on the crystal's structure and ground state.", "A U works against bonds between atoms of Mo or W, and favours moments in their place: in our tests with r²SCAN, it removed the pairs of MoO₂'s measured structure, and took the real La₂Mo₂O₇ from 9 to 67 meV per atom above the hull. Here such atoms have moments and lie near enough to bond, so those moments, the structure and any gap may be false, and the crystal may seem more stable than it is."]}, "run_times": {"this_property": ["Drawing of randomly displaced supercells: 3 s on 4 vCPUs (AMD EPYC).", "r²SCAN+U single point, 62 runs (spin-polarised): from 42 s (72 atoms, 8 k-points) to 4.3 min (120 atoms, 12 k-points) on 16 vCPUs (AMD EPYC), summing to 1.9 h.", "PBEsol+U single point, 3 runs (24 atoms, spin-polarised): from 10 s (40 k-points) to 25 s (160 k-points) on 16 vCPUs (AMD EPYC), summing to 49 s.", "PBEsol+U single point, 2 runs (24 atoms, 24 k-points, spin-polarised, light settings): 13 to 15 s each on 4 vCPUs (AMD EPYC).", "PBEsol+U search for the lowest filling of the orbitals, 2 runs (24 atoms, 12 k-points, spin-polarised, light settings): 21 s to 2.0 min each on 4 vCPUs (AMD EPYC).", "PBEsol+U relaxation (24 atoms, 40 k-points, spin-polarised, 6 steps): 20 s on 16 vCPUs (AMD EPYC).", "PBEsol+U single point with band energies, 3 runs (24 atoms, 160 k-points, spin-polarised): from 24 s (bands at 30 k-points) to 43 s (bands at 146 k-points) on 16 vCPUs (AMD EPYC), summing to 93 s.", "PBEsol+U DFPT permittivity and Born charges with their ground state (24 atoms, 90 k-points, 144-point k-mesh for the field's response in a reduced basis, spin-polarised): 11 min on 16 vCPUs (AMD EPYC).", "phono3py and FourPhonon, phonon Boltzmann transport with three-phonon scattering and randomly sampled four-phonon processes, after a fit of force constants to given forces (12 atoms, 770 three-phonon q-points): 6.8 min on 16 vCPUs (AMD EPYC).", "Together these used 36 vCPU-hours."]}}